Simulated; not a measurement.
{"formula": "Ti2CoIn", "space_group": "C2/m", "property": "magnetic moments under pressure", "method": {"name": "r²SCAN, from cells of slightly less and more volume with the shape and atoms relaxed, at 0 K", "program": "dft", "known_error": "In our tests of r²SCAN on three strongly magnetic metals, the net moment's fall with pressure was within 12% of the measured one in two of them, but three times too small in YFe₂, and in 29 crystals whose d ln m/d ln V was 1 or more, another meta-GGA found no magnetic order in half, and typically differed by a factor of two in the rest."}, "notes": ["The remaining notes are on the crystal's structure and ground state.", "r²SCAN puts the magnetic metals Cr, Fe and Co too low in energy beside many of their compounds, so one that has been made can seem unstable, most of all where that element is among its competing phases.", "r²SCAN can give a metal moments that are too large, or that the real one lacks, and can choose the wrong order."], "caution": "The crystal's structure or ground state is in some doubt; see the notes after the results.", "structure": {"cell": {"a": 12.649, "b": 3.063, "c": 6.955, "beta": 96.73}, "sites": [["Ti", "4i", 0.057, 0, 0.3115], ["Ti", "4i", 0.2363, 0, 0.6641], ["Co", "4i", 0.4063, 0, 0.4201], ["In", "4i", 0.3807, 0, 0.0332]], "relaxed_in": "r²SCAN", "starting_structure": "a calculated one from the Alexandria database"}, "values": {"log_moment_slope_with_log_volume": 3.93, "hydrostatic_bulk_modulus_GPa": 110}, "ground_state": {"method": "r²SCAN", "program": "dft", "energy_above_hull_meV_per_atom": 84, "magnetic_order": "antiferromagnetic", "kind_of_order_is_decided_in_this_method": false}, "notes_on_the_results": {"notes": ["With 2% less and more volume (steps of 0.02 in ln V), and the shape and atoms relaxed, in the same magnetic order, the pressure changes by +2.32 and −2.10 GPa, which is a bulk modulus of 110 GPa. Each 1% of volume changes a by 0.42%, b by 0.30% and c by 0.28%, and the angles too.", "The integral of the spin density's size, which is 0.28 μB per atom, changes by −7.90% when squeezed and by +7.83% when stretched, so d ln m/d ln V is 3.93.", "The remaining notes are on the crystal's structure and ground state.", "The magnetic order is undecided, since the lowest states are too close to rank with confidence."]}, "run_times": {"this_property": ["r²SCAN relaxation in a fixed cell, 9 runs (16 atoms, 400 k-points, spin-polarised): from 46 s (2 steps) to 4.4 min (4 steps) on 16 vCPUs, summing to 16 min."]}}